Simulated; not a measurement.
{"formula": "AsS5F", "space_group": "P1", "property": "Pockels effect", "method": {"name": "r²SCAN perturbation theory for χ⁽²⁾, the Raman tensors and the Born charges, and r²SCAN+rVV10 finite displacements for the vibrations at Γ, in a clamped cell at 0 K and at low optical frequency", "program": "The DFT code, with our own scripts for combining those by Veithen, Gonze and Ghosez's formula", "known_error": "In our tests on three crystals whose gaps in r²SCAN are under 1.5 eV, CdSe's r was 0.9 times the measured one, GaAs's 1.4 times, and CuCl's had the wrong sign."}, "notes": ["r is in Voigt's notation, with x along a and y in the plane of a and b. Symmetry gives the entries that aren't listed, and all change sign in the inverted crystal.", "Each largest value is over all polarisations of the light and directions of the field. The field's sense, which isn't given, is the one that makes r positive, and its parts' signs follow that.", "A field E changes the refractive index n by −n³rE/2.", "The electrons' and the ions' parts are given for the six largest entries only.", "The remaining notes are on the crystal's structure and ground state.", "The gap in r²SCAN+rVV10 is typically 20 to 30% too narrow, by our tests."], "structure": {"cell": {"a": 4.471, "b": 4.631, "c": 8.088, "alpha": 104.14, "beta": 88.26, "gamma": 100.81}, "sites": [["As", "1a", 0, 0, 0], ["S", "1a", 0.0301, 0.2191, 0.7771], ["S", "1a", 0.0584, 0.71, 0.3356], ["S", "1a", 0.3819, 0.7096, 0.5149], ["S", "1a", 0.6662, 0.4283, 0.3858], ["S", "1a", 0.7462, 0.5144, 0.869], ["F", "1a", 0.375, 0.9183, -0.0148]], "relaxed_in": "r²SCAN+rVV10", "starting_structure": "a calculated one from the Alexandria database"}, "values": {"largest_r_pm_per_V": 6.45, "largest_n3r_pm_per_V": 68.8, "largest_n3r_over_the_permittivity_along_the_field_pm_per_V": 13.1, "of_the_largest_r": {"light_polarised": "at θ = 34° from z and φ = 18° from x", "field": "at θ = 43° from z and φ = −16° from x", "electrons_part_pm_per_V": 4.16, "ions_part_pm_per_V": 2.29, "clamped_permittivity_along_the_field": 6.04, "vibrations_that_give_most": [{"frequency_cm-1": 369, "part_pm_per_V": 1.03, "kinetic_energy": "68% on S and 30% on As"}, {"frequency_cm-1": 32, "part_pm_per_V": 0.45, "kinetic_energy": "85% on S and 12% on As"}, {"frequency_cm-1": 131, "part_pm_per_V": 0.42, "kinetic_energy": "45% on S, 36% on F and 19% on As"}]}, "of_the_largest_n3r": {"light_polarised": "at θ = 48° from z and φ = 11° from x", "field": "at θ = 37° from z and φ = −11° from x", "refractive_index": 2.26, "r_pm_per_V": 5.96, "electrons_part_pm_per_V": 4.01, "ions_part_pm_per_V": 1.95, "vibrations_that_give_most": [{"frequency_cm-1": 369, "part_pm_per_V": 0.74, "kinetic_energy": "68% on S and 30% on As"}, {"frequency_cm-1": 32, "part_pm_per_V": 0.58, "kinetic_energy": "85% on S and 12% on As"}]}, "of_the_largest_n3r_over_the_permittivity": {"light_polarised": "at θ = 51° from z and φ = 9° from x", "field": "at θ = 18° from z and φ = 5° from x", "refractive_index": 2.289, "r_pm_per_V": 5.43, "electrons_part_pm_per_V": 3.55, "ions_part_pm_per_V": 1.88, "clamped_permittivity_along_the_field": 4.96, "vibrations_that_give_most": [{"frequency_cm-1": 32, "part_pm_per_V": 0.64, "kinetic_energy": "85% on S and 12% on As"}, {"frequency_cm-1": 369, "part_pm_per_V": 0.57, "kinetic_energy": "68% on S and 30% on As"}]}, "r_pm_per_V": {"r31": -3.12, "r53": -3.06, "r51": -2.09, "r33": -2.08, "r32": 1.97, "r13": -1.2, "r22": 1.11, "r41": -0.95, "r43": -0.76, "r23": 0.66, "r63": -0.42, "r62": -0.33, "r11": 0.28, "r21": 0.18, "r61": -0.15, "r12": -0.11, "r52": -0.11, "r42": 0.01}, "electrons_parts_pm_per_V": {"r31": -2.8, "r53": -1.89, "r51": -1.6, "r33": -0.51, "r32": -0.63, "r13": -1.03}, "ions_parts_pm_per_V": {"r31": -0.32, "r53": -1.17, "r51": -0.5, "r33": -1.57, "r32": 2.6, "r13": -0.16}, "refractive_indices_for_light_polarised": {"at θ = 5° from z and φ = −140° from x": 2.018, "at θ = 85° from z and φ = 59° from x": 2.352, "at θ = 88° from z and φ = −31° from x": 2.565}}, "ground_state": {"method": "r²SCAN+rVV10", "program": "dft", "energy_above_hull_meV_per_atom": 101, "magnetic_order": "none"}, "notes_on_the_results": {"notes": ["The electrons' response keeps r²SCAN's own gap, which is about 1.6 eV on its k-mesh, though a mesh can miss the band edges. The cell is clamped, as above its acoustic resonances, so the part that a piezoelectric strain adds is left out."]}, "run_times": {"this_property": ["r²SCAN DFPT Raman tensors and χ⁽²⁾ with their ground state (7 atoms, 75 k-points, 224-point k-mesh for the density and further k-points of its own for the field's response): 2.8 min on 16 vCPUs (Intel Xeon).", "r²SCAN+rVV10 finite-difference Γ-point phonons with their ground state (7 atoms, 168 k-points): 2.3 min on 16 vCPUs (Intel Xeon).", "r²SCAN DFPT permittivity and Born charges with their ground state (7 atoms, 168 k-points, further k-points of its own for the field's response): 42 s on 16 vCPUs (Intel Xeon).", "Together these used 92 vCPU-minutes."]}}